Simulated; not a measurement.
{"formula": "FrLuSe2", "space_group": "R-3m", "property": "refractive index and optical absorption", "method": {"name": "r²SCAN+rVV10 by independent particles, moved to HSE06's gap, without excitons, local fields, phonons or spin–orbit coupling", "program": "dft", "known_error": "In our tests on 54 crystals with direct gaps over 1.2 eV, it missed the refractive index measured below the gap by 3% on average, while Abbe numbers were about a quarter too high, and absorption near the edge was often only half the measured."}, "notes": ["The onsets share the error of HSE06's gap. In our tests on 150 semiconductors to which it gave 1 to 4 eV, HSE06 missed the measured gap by 0.3 eV on average, and was up to about 1 eV too narrow in ionic ones.", "The remaining notes are on the crystal's structure and ground state.", "Nearly all the compounds of Fr from which the hull is built are copies of like elements' compounds, so a missing competing phase is likelier than usual.", "The gap in r²SCAN+rVV10 is typically 20 to 30% too narrow, by our tests.", "With spin–orbit coupling a gap in r²SCAN+rVV10 is usually too narrow, so it needn't be nearer the real one than the gap without."], "caution": "Some of these results are doubtful; see the notes after them.", "structure": {"cell": {"a": 4.141, "c": 25.354}, "sites": [["Fr", "3a", 0, 0, 0], ["Lu", "3b", 0, 0, 0.5], ["Se", "6c", 0, 0, 0.2265]], "relaxed_in": "r²SCAN+rVV10", "starting_structure": "a guess, made by putting other elements into another crystal's structure, with its cell estimated from like compounds, by learned potentials and a fit to DFT's volumes"}, "values": {"refractive_index_at_long_wavelengths": 2.35, "electronic_permittivity": 5.52, "refractive_index_at_589_nm": 2.5, "refractive_index_at_589_nm_by_polarisation": {"across c": 2.51, "along c": 2.47}, "birefringence_at_long_wavelengths": 0.036, "birefringence_at_589_nm": 0.039, "abbe_number": null, "onset_of_direct_absorption_at_1_per_μm_eV": 2.92, "onset_above_band_gap_eV": 0.38, "onset_of_direct_absorption_at_10_per_μm_eV": 3.37, "direct_absorption_at_589_nm_per_μm": 0, "efficiency_of_an_ideal_solar_cell_0.5_μm_thick_by_direct_absorption_percent": 4.7}, "ground_state": {"method": "r²SCAN+rVV10", "program": "dft", "energy_above_hull_meV_per_atom": 0, "magnetic_order": "none"}, "notes_on_the_results": {"notes": ["Every transition is moved up by 0.40 eV, which makes the least direct gap 2.77 eV, as in HSE06. The band gap in HSE06 is 2.55 eV, and without phonons nothing is absorbed between the two.", "The transition across r²SCAN+rVV10's least direct gap, at Γ, is weak: its Kane energy 2|p|²/m is 0.76 eV, as a mean over polarisations (1.1 across c and 0.00 along c). That is summed over the 2 transitions within about 0.03 eV of the lowest. The first transition at that point whose mean Kane energy is 1 eV or more lies 0.11 eV higher.", "Some polarisation reaches 1 per μm at 2.88 eV, and at 3.27 eV all of them do, a spread of 0.38 eV. By axis, it is first reached at 3.27 eV across c and 2.88 eV along c.", "Up to 10 eV, the mean ε₂, smoothed by 0.1 eV, has peaks of 7.4 at 4.2 eV, 4.7 at 5.4 eV and 8.2 at 6.6 eV.", "The mean index rises by 0.1426 from 656 to 486 nm, for an Abbe number of 10.5, which doesn't count, since with phonons the crystal would absorb some of that light across its indirect gap.", "Sunlight (AM1.5G) offers 5.7 mA/cm² above the band gap of 2.55 eV, of which a film 500 nm thick on a mirror, with no reflection at its front, absorbs 2.3 by direct transitions. With only the radiative loss of a perfect absorber with that gap, a film's efficiency would be 4.7%.", "Spin–orbit coupling, which is left out, narrows the least direct gap by 0.18 eV, and may move the onsets by as much."]}, "run_times": {"this_property": ["HSE06 single point with band energies (4 atoms, 100 k-points, bands at 1 k-point): 14 s on 16 vCPUs (Intel Xeon).", "r²SCAN+rVV10 single point with independent-particle optics, 2 runs (4 atoms, 196 k-points): 23 s (1 k-point for the optics, 14 empty bands) and 6.4 min (28 empty bands, k·p interpolation between the k-points) on 4 vCPUs (Intel Xeon).", "Together these used 31 vCPU-minutes."]}}